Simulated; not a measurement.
{"formula": "Cs2NaBAs2", "space_group": "C2/m", "property": "relaxed structure and formation energy", "method": {"name": "r²SCAN+rVV10", "program": "dft"}, "notes": ["A learned potential took the relaxation's first steps, and DFT finished it. No distortion of lower symmetry was looked for, except any that an order of spins or orbitals brings, so the crystal may be unstable against one.", "The hull is built from a list of measured and predicted phases of these elements, in the same method. Most of those were relaxed by a learned potential and then loosely by DFT, which in a few left the potential's cell as it was.", "A label such as Cs1 counts that element's sites, in the structure's order.", "Our list of phases has no other structure of this formula, so none was compared.", "The gap in r²SCAN+rVV10 is typically 20 to 30% too narrow, by our tests."], "values": {"formation_energy_eV_per_atom": -0.513, "energy_above_hull_meV_per_atom": 17, "cohesive_energy_eV_per_atom": 3.03, "band_gap_eV": 1.87, "gap_is_direct": false, "least_direct_gap_eV": 2.1, "density_g_per_cm3": 3.72, "volume_Å3_per_atom": 33.42, "magnetic_order": "none", "dimensions_of_bonding": 3, "is_polar": false, "nearest_neighbours_Å": {"B–As": 1.87, "Na–As": 2.96, "Cs–B": 3.41}, "neighbours": {"Cs1": "2 B at 3.41 Å, 6 As (1 at 3.73, 1 at 3.76 and 4 at 3.89 Å), 3 Cs (1 at 4.13 and 2 at 4.45 Å) and 2 Na at 4.45 Å", "Cs2": "2 B at 3.54 Å, 7 As at 3.69 to 4.02 Å, 4 Na (2 at 3.78, 1 at 3.89 and 1 at 3.97 Å) and 3 Cs (2 at 4.45 and 1 at 4.54 Å)", "Na": "4 As (1 at 2.96, 1 at 3.02 and 2 at 3.03 Å) and 4 Cs (2 at 3.78, 1 at 3.89 and 1 at 3.97 Å)", "B1 and B2": "2 As at 1.87 Å (180° apart) and 4 Cs at 3.41 to 3.54 Å", "As1": "1 B at 1.87 Å, 3 Na (1 at 3.02 and 2 at 3.03 Å) and 6 Cs at 3.73 to 4.02 Å", "As2": "1 B at 1.87 Å, 1 Na at 2.96 Å and 7 Cs (2 at 3.69, 1 at 3.76 and 4 at 3.89 Å)"}, "shortest_distances_of_other_pairs_Å": {"Na–Na": 4.0}, "lowest_mixture_of_other_formulas": [{"formula": "Cs3BAs2", "space_group": "C2/c", "share_of_atoms": 0.429, "formation_energy_eV_per_atom": -0.554, "structure_is_from": "the Materials Project"}, {"formula": "CsAs", "space_group": "P2_12_12_1", "share_of_atoms": 0.238, "formation_energy_eV_per_atom": -0.621, "structure_is_by_analogy": true}, {"formula": "Na3As", "space_group": "P6_3/mmc", "share_of_atoms": 0.222, "formation_energy_eV_per_atom": -0.544, "structure_is_from": "the Materials Project"}, {"formula": "B6As", "space_group": "R-3m", "share_of_atoms": 0.111, "formation_energy_eV_per_atom": -0.211, "structure_is_from": "the Materials Project"}], "energy_above_that_mixture_meV_per_atom": 17}, "structure": {"cell": {"a": 12.957, "b": 5.433, "c": 12.958, "beta": 118.45}, "sites": [["Cs", "4i", 0.0887, 0, 0.4034], ["Cs", "4i", 0.3347, 0, 0.8232], ["Na", "4i", 0.3378, 0, 0.1245], ["B", "2a", 0, 0, 0], ["B", "2d", 0, 0.5, 0.5], ["As", "4i", 0.0903, 0, 0.9224], ["As", "4i", 0.357, 0, 0.3618]], "relaxed_in": "r²SCAN+rVV10", "before_relaxation": {"source": "a calculated one from the Alexandria database", "space_group": "C2/m", "cell": {"a": 13.353, "b": 5.493, "c": 13.266, "beta": 119.21}, "sites": [["Cs", "4i", 0.0853, 0, 0.4016], ["Cs", "4i", 0.3339, 0, 0.8259], ["Na", "4i", 0.3396, 0, 0.1265], ["B", "2a", 0, 0, 0], ["B", "2d", 0, 0.5, 0.5], ["As", "4i", 0.0899, 0, 0.9252], ["As", "4i", 0.3563, 0, 0.3634]]}}, "notes_on_the_results": {"notes": ["Through its 4 As, Na shares edges with 2 Na, and corners with 2 Na (Na–As–Na 128°). That count leaves out Cs and B.", "The formation energy is relative to bcc Cs, bcc Na, α-rhombohedral B and grey As.", "The CsAs in the mixture lies 23 meV per atom below a measured form, which is in space group P-62m (COD 7222736).", "No moments survive from a start with parallel spins.", "The band gap is indirect, from the zone-boundary point k = (1, 0, 0) to the zone-boundary point k = (0.5, 0.5, −0.5). The least direct gap lies at the zone-boundary point k = (0.5, 0.5, −0.5). Here k is in the reciprocal axes of the conventional cell."], "on_the_method": {"known_error": "On compounds with a large volume per atom in our tests, it missed measured formation enthalpies by 0.06 eV per atom and volumes by 1.7% on average. Its competing phases and elements may have used any of our builds. Put on one zero, their energies agreed within 0.13 meV per atom in nine of ten, but about one magnetic run in fifty ended in another state."}}, "run_times": {"relaxation_and_ground_state": ["The learned potential PET-MAD, first guess at the structure, which DFT may not use (12 atoms): 11 s on 4 vCPUs (AMD EPYC).", "r²SCAN+rVV10 single point (12 atoms, 25 k-points, spin-polarised): 28 s on 4 vCPUs (Intel Xeon).", "r²SCAN+rVV10 single point (12 atoms, 120 k-points): 14 s on 16 vCPUs (Intel Xeon).", "r²SCAN+rVV10 relaxation (12 atoms, 25 k-points, 5 steps): 5 s on 16 vCPUs (AMD EPYC).", "r²SCAN+rVV10 single point with band energies (12 atoms, 25 k-points, bands at 62 k-points): 19 s on 16 vCPUs (Intel Xeon).", "r²SCAN+rVV10 single point with band energies (12 atoms, 25 k-points, bands at 18 k-points): 30 s on 4 vCPUs (Intel Xeon).", "Together these used 15 vCPU-minutes."]}}